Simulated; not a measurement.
{"formula": "RhRuF6", "space_group": "R-3", "property": "orbital make-up of the electronic states", "method": {"name": "r²SCAN, with Löwdin's projections of the states", "program": "our DFT code", "known_error": "In our tests on 61 crystals, our DFT code and VASP agreed within 0.05 eV on a centre and 1 point on a share nine times in ten, but another choice of orbitals often changes a share by 10 to 60% of itself, and typically moves a centre by 0.1 eV, or by 0.3 for an early metal's d and 0.7 for a metal's p."}, "notes": ["Our DFT code projects the states on free atoms' orbitals, made orthogonal by Löwdin's method, and our own script averages over energy, so counts and shares are approximate.", "A shell's centre is the mean energy of the middle 80% of its filled states, over all its element's atoms, and its marks are the means around their 10% and 90% points. Its count includes its share of the bonds, so a formally empty shell has one too.", "What a shell has below the lowest energy that is counted, as in the 2s bands of N, O and F, is left out, so its count can be short.", "Energies are from the valence-band top, and states are counted down to −12 eV. A shell may have gaps between its marks, so its centre is a mean and needn't be a level. Weight in a distant band can pull a mark far out, and the centre too.", "The shares of the highest filled and the lowest empty state are means over any states that are degenerate with them. Those within 0.3 eV can differ, since a flatter band nearby can outweigh that state.", "The rest of the states lies in shells that aren't named, such as most elements' outer s, or in no orbital, as between the atoms. Most metals' empty p shells aren't projected on, so their neighbours' counts and shares take in part of that weight.", "The remaining notes are on the crystal's structure and ground state.", "r²SCAN can choose the wrong magnetic order, or give one to a crystal that really has none."], "caution": "The crystal's structure or ground state is in some doubt; see the notes after the results.", "structure": {"cell": {"a": 4.935, "c": 13.653}, "sites": [["Rh", "3a", 0, 0, 0], ["Ru", "3b", 0, 0, 0.5], ["F", "18f", 0.0048, 0.3414, 0.2508]], "relaxed_in": "r²SCAN", "starting_structure": "a calculated one from the Open Quantum Materials Database"}, "values": {"filled_shells": {"Rh 4d": {"electrons_per_atom": 7.1, "centre_eV": -2.58, "lower_mark_eV": -7.4, "upper_mark_eV": -0.9}, "Ru 4d": {"electrons_per_atom": 6.0, "centre_eV": -2.5, "lower_mark_eV": -7.5, "upper_mark_eV": -0.2}, "F 2p": {"electrons_per_atom": 5.5, "centre_eV": -5.67, "lower_mark_eV": -7.6, "upper_mark_eV": -3.7}}, "shares_within_0.3_eV_of_the_valence_band_top_percent": {"Ru 4d": 71, "F 2p": 18, "Rh 4d": 8, "the rest": 2}, "shares_within_0.3_eV_of_the_conduction_band_bottom_percent": {"Ru 4d": 76, "F 2p": 17, "Rh 4d": 6, "the rest": 2}, "shares_of_the_highest_filled_state_percent": {"Ru 4d": 76, "F 2p": 20, "Rh 4d": 3, "the rest": 1}, "shares_of_the_lowest_empty_state_percent": {"Ru 4d": 84, "F 2p": 15, "the rest": 1}}, "ground_state": {"method": "r²SCAN", "program": "our DFT code", "energy_above_hull_meV_per_atom": 0, "magnetic_order": "antiferromagnetic", "kind_of_order_is_decided_in_this_method": false}, "notes_on_the_results": {"notes": ["The remaining notes are on the crystal's structure and ground state.", "The magnetic order is undecided, since the lowest states are too close to rank with confidence.", "Without a U, the gap in r²SCAN of a compound with moments on an open d shell can be several times too narrow.", "The ground state leaves out spin–orbit coupling, which is strong on Ru, and can change or remove the moments, and with them the order and any gap."]}, "run_times": {"this_property": ["Our DFT code, r²SCAN single point with density of states (16 atoms, 144 k-points, 968-point k-mesh for the density of states, spin-polarised): 50 s on 16 vCPUs (AMD EPYC)."]}}